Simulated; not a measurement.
{"formula": "MgSbO2Br", "space_group": "P2_1/m", "property": "orbital make-up of the electronic states", "method": {"name": "r²SCAN+rVV10, with Löwdin's projections of the states", "program": "our DFT code", "known_error": "In our tests on 61 crystals, our DFT code and VASP agreed within 0.05 eV on a centre and 1 point on a share nine times in ten, but another choice of orbitals often changes a share by 10 to 60% of itself, and typically moves a centre by 0.1 eV, or by 0.3 for an early metal's d and 0.7 for a metal's p."}, "notes": ["Our DFT code projects the states on free atoms' orbitals, made orthogonal by Löwdin's method, and our own script averages over energy, so counts and shares are approximate.", "A shell's centre is the mean energy of the middle 80% of its filled states, over all its element's atoms, and its marks are the means around their 10% and 90% points. Its count includes its share of the bonds, so a formally empty shell has one too.", "What a shell has below the lowest energy that is counted, as in the 2s bands of N, O and F, is left out, so its count can be short.", "Energies are from the valence-band top, and states are counted down to −12 eV, or −17 for Sb 5s. A shell may have gaps between its marks, so its centre is a mean and needn't be a level. Weight in a distant band can pull a mark far out, and the centre too.", "The shares of the highest filled and the lowest empty state are means over any states that are degenerate with them. Those within 0.3 eV can differ, since a flatter band nearby can outweigh that state.", "The rest of the states lies in shells that aren't named, such as most elements' outer s, or in no orbital, as between the atoms. Most metals' empty p shells aren't projected on, so their neighbours' counts and shares take in part of that weight.", "These states are calculated without spin–orbit coupling, which would split Br 4p and Sb 5p.", "The remaining notes are on the crystal's structure and ground state.", "The gap in r²SCAN+rVV10 is typically 20 to 30% too narrow, by our tests."], "values": {"filled_shells": {"Sb 5s": {"electrons_per_atom": 1.6, "centre_eV": -6.85, "lower_mark_eV": -9.9, "upper_mark_eV": -0.8}, "Sb 5p": {"electrons_per_atom": 1.5, "centre_eV": -4.48, "lower_mark_eV": -6.5, "upper_mark_eV": -1.5}, "O 2p": {"electrons_per_atom": 5.2, "centre_eV": -4.08, "lower_mark_eV": -7.2, "upper_mark_eV": -2.2}, "Br 4p": {"electrons_per_atom": 5.6, "centre_eV": -2.42, "lower_mark_eV": -4.3, "upper_mark_eV": -0.9}}, "shares_within_0.3_eV_of_the_valence_band_top_percent": {"Br 4p": 52, "O 2p": 22, "Sb 5s": 20, "Sb 5p": 4, "the rest": 3}, "shares_within_0.3_eV_of_the_conduction_band_bottom_percent": {"Sb 5p": 63, "O 2p": 9, "Br 4p": 5, "the rest": 22}, "shares_of_the_highest_filled_state_percent": {"Br 4p": 49, "O 2p": 23, "Sb 5s": 22, "Sb 5p": 3, "the rest": 2}, "shares_of_the_lowest_empty_state_percent": {"Sb 5p": 64, "O 2p": 9, "Br 4p": 5, "the rest": 22}}, "structure": {"cell": {"a": 6.109, "b": 3.935, "c": 7.33, "beta": 98.92}, "sites": [["Mg", "2e", 0.1154, 0.25, 0.3901], ["Sb", "2e", 0.1834, 0.25, 0.896], ["O", "2e", 0.0009, 0.25, 0.6406], ["O", "2e", 0.9694, 0.25, 0.1043], ["Br", "2e", 0.5141, 0.25, 0.3081]], "relaxed_in": "r²SCAN+rVV10", "starting_structure": "a calculated one from the Alexandria database"}, "ground_state": {"method": "r²SCAN+rVV10", "program": "our DFT code", "energy_above_hull_meV_per_atom": 34, "magnetic_order": "none"}, "run_times": {"this_property": ["Our DFT code, r²SCAN+rVV10 single point with density of states (10 atoms, 112 k-points, 1,008-point k-mesh for the density of states): 16 s on 16 vCPUs (Intel Xeon)."]}}